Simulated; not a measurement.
{"film": "amorphous Ga–Zn oxide (Ga:Zn = 1:1)", "defect": "one added H", "method": "Plane-wave PAW DFT in VASP 6.6.1, with the potentials In_d, Ga_d_GW, Zn, O and H, at 450 eV, in a periodic amorphous cell of about 72 metal atoms, made self-consistent at the one k-point (¼, ¼, ¼). Each run begins with a rough one in PBEsol, which in a charged cell gives a BRMIX warning, as it starts from neutral atoms. Every run is a single point at a structure that r²SCAN relaxed in our DFT code, in a cell that a learned potential had quenched. A defect's structure is a minimum from a search about one site. It needn't be the lowest there, nor its charge the stable one. The cell has one defect for about 100 O, and a uniform background cancels any charge. Its O are matched to the perfect film's by the least movement, which also names any vacant site, and a distance from the defect is from the nearest of that site and its H. r²SCAN and LAK are meta-GGAs, and HSE06 is a screened hybrid. A quadrupole coupling, as NMR sees it, is C_Q = eQV_zz/h, where V_zz is the largest principal value in size of the electric field gradient at the nucleus, with the atoms at rest and no spin. η is that tensor's asymmetry, from 0 to 1, and near 1 the sign of C_Q means little. Q is 2.85783 for ²H, −25.58 for ¹⁷O, 772 for ¹¹⁵In, 107 for ⁷¹Ga and 122 for ⁶⁷Zn, in mb (Pyykkö, Mol. Phys. 116, 1328, 2018), the last good to 8%. The cores are frozen, so their polarisation is left out. The atoms described are any H, any hydroxyl's O, the nearest metal to any H on metal and, where electrons are trapped, the nearby metal or pair of metals whose spheres gain most s electrons in r²SCAN. Beside an H, those must also match the metals that hold the electrons in our DFT code. If that leaves no O or no metal, the most changed one is added, which is that within 4 Å whose 1s level the defect moves most, up or down. In, Ga and Zn count as bonded to O within 2.65, 2.35 and 2.5 Å, and to H within 2.45, 2.2 and 2.25, and H to O within 1.3.", "film's_making": "The film is modelled by 8 cubic, periodic and stoichiometric cells of 162 atoms, with no surface and no hydrogen of their own. A learned potential cooled each from a melt, at 10 K/ps from 1,900 to 700 K, at no pressure. r²SCAN relaxed the cells to zero pressure, though a cube keeps a shear stress of about 1 GPa, and aged them: it put a vacancy (neutral, and +2) or a proton at each O, or a hydride beside each metal atom, relaxed, undid that and relaxed again, and kept any form that was over 0.04 eV lower with no O–O or metal–metal bond. A wider search can still find lower ones. A sputtered or ALD film isn't made so, and its structure may differ.", "known_errors": "Against PySCF's r²SCAN with all electrons in 11 small molecules, the gradients at In, Ga and Zn were on average 10 to 12% too small with the usual potentials, and 2 to 4% with semicore ones, which free the next s and p shells. With either they were about 4% too small at O, and 3% too large at H. In four cells of amorphous InGaZnO₄, semicore potentials raised In's by 10%, Ga's by 9% and Zn's by 4%. No value here is corrected for that. In five defects' cells with the usual potentials, a cutoff of 600 eV or four k-points moved an element's in r²SCAN by under 1% on average. No larger cell was tried, and no second code has repeated a film.", "lab_check": "Against seven measured couplings of Zn, Ga and O in crystalline oxides and hydroxides, r²SCAN's median miss was 20%, which misses our bar of 15%, LAK's 20% and HSE06's 18%. r²SCAN's were 20 to 26% too small at three Ga, 43% at the one Zn, and up to 17% too large at three O. With semicore potentials, which we tried afterwards, its median miss was 18%. We found none at In or H, or in a film.", "series": "Quadrupole couplings: added H atoms in amorphous Ga–Zn oxide (Ga:Zn = 1:1)", "cell": {"name": "cell 3, site 89", "atoms_with_no_defect": "Ga36 Zn36 O90", "side_Å": 12.71, "film's_density_g/cm³": 5.17}, "charge": "+1", "hydrogen_is": "a hydroxyl", "atoms_within_4_Å_of_the_defect_or_described_below,_by_their_numbers_in_this_cell,_xyz_in_Å": "H 162: 0.00 0.00 0.00; O 121: 0.53 0.18 0.82; O 89: -1.09 -0.37 -1.24; Zn 45: 1.84 -1.21 0.18; Ga 1: -0.85 0.17 2.09; Zn 58: -1.72 1.51 -0.78; O 154: 2.16 -0.08 -1.41; Zn 60: 1.31 1.60 -1.54; Ga 14: -2.13 -1.54 -0.28; O 96: -2.18 1.14 1.08; O 142: -1.82 -1.42 1.49; O 83: 0.98 -2.85 -0.17; O 120: -0.27 2.58 -1.63; Zn 36: -1.06 -0.64 -3.20; O 132: -0.42 1.77 3.05; Ga 21: 0.04 -3.28 -1.66; O 135: 3.31 -0.95 1.38; O 151: -0.29 -1.14 3.57; Zn 42: 2.08 -1.30 -2.88; O 108: -1.72 -3.29 -0.90; O 148: 0.20 -2.22 -3.19; O 72: 3.38 1.97 0.46", "nuclei": [{"nucleus": "²H of atom 162", "is": "a hydroxyl's H", "neighbours_(and_how_many_O_each_metal_has)": "nearest O at 0.994 and 1.69 Å; its O has Ga at 1.88 Å (5 O), Zn at 2.02 Å (4 O)", "C_Q_MHz": {"r²SCAN": 0.204, "LAK": 0.201, "HSE06": 0.205}, "η": {"r²SCAN": 0.1, "LAK": 0.1, "HSE06": 0.09}}, {"nucleus": "¹⁷O of atom 121", "is": "a hydroxyl's O", "neighbours_(and_how_many_O_each_metal_has)": "Ga at 1.88 Å (5 O), Zn at 2.02 Å (4 O); H at 0.994 Å", "from_the_defect_Å": 0.99, "in_the_perfect_film": "Ga at 1.83 Å (5 O), Zn at 1.96 Å (4 O), Zn at 1.98 Å (4 O)", "moved_from_there_Å": 0.36, "in_the_perfect_film_in_r²SCAN": {"C_Q_MHz": 3.21, "η": 0.72}, "C_Q_MHz": {"r²SCAN": -4.95, "LAK": -5.22, "HSE06": -5.01}, "η": {"r²SCAN": 0.94, "LAK": 0.8, "HSE06": 0.99}}, {"nucleus": "⁶⁷Zn of atom 60", "is": "the most changed metal within 4 Å", "neighbours": "O at 1.87, 1.89 and 2.02 Å; nearest metal Zn at 2.65 Å", "from_the_defect_Å": 2.58, "in_the_perfect_film": "O at 1.91, 1.92, 1.96 and 2.31 Å; nearest metal Zn at 2.63 Å", "moved_from_there_Å": 1.06, "in_the_perfect_film_in_r²SCAN": {"C_Q_MHz": 36.5, "η": 0.54}, "C_Q_MHz": {"r²SCAN": 46.4, "LAK": 47.0, "HSE06": 47.4}, "η": {"r²SCAN": 0.75, "LAK": 0.73, "HSE06": 0.8}}], "other_atoms_within_4_Å": {"columns": "the atom (and its neighbours), its distance from the defect in Å, C_Q in MHz in the perfect film in r²SCAN, the same here in r²SCAN, LAK and HSE06, and η here in r²SCAN", "rows": ["O 89 (GaZn2, was GaZn3) 1.69 -3.69 -3.38 -3.32 -3.49 0.84", "Zn 45 (4 O) 2.22 -17.9 17.7 18.3 18.3 0.94", "Ga 1 (5 O) 2.27 14.2 -10.4 -10.4 -10.7 0.72", "Zn 58 (4 O) 2.42 23.9 17.7 17.9 18.0 0.10", "O 154 (Zn4) 2.58 -1.40 2.06 2.00 -2.08 0.97", "Ga 14 (4 O) 2.64 14.6 13.0 13.2 13.7 0.99", "O 96 (Ga2Zn) 2.69 6.13 6.20 5.82 6.33 0.31", "O 142 (Ga2Zn) 2.75 5.18 5.05 4.64 5.28 0.66", "O 83 (GaZn2) 3.02 4.83 5.01 4.66 5.18 0.20", "O 120 (Zn4) 3.06 -2.67 1.81 1.66 1.85 0.48", "Zn 36 (4 O) 3.43 -18.5 -18.5 -18.7 -19.4 0.02", "O 132 (Ga2Zn) 3.56 6.14 6.39 6.01 6.54 0.42", "Ga 21 (4 O) 3.67 13.9 -12.6 -12.6 -13.3 0.91", "O 135 (Ga2Zn) 3.71 4.00 4.45 4.11 4.66 0.46", "O 151 (Ga2Zn2) 3.76 2.03 2.47 2.32 2.57 0.33", "Zn 42 (4 O) 3.79 18.0 13.4 13.7 14.0 0.46", "O 108 (Ga3) 3.82 5.95 5.90 5.56 6.06 0.42", "O 148 (GaZn3) 3.89 2.93 2.95 2.85 3.02 0.73", "O 72 (Ga2Zn) 3.94 5.03 4.61 4.22 4.82 0.15"]}, "run_times": ["r²SCAN ground state, with core levels and field gradients, in VASP, 2 runs (162 to 163 atoms): 385 to 627 s each on 16 vCPUs (AMD EPYC, Intel Xeon).", "LAK ground state, with core levels and field gradients, in VASP (163 atoms): 413 s on 16 vCPUs (AMD EPYC).", "HSE06 ground state, with core levels and field gradients, in VASP (163 atoms): 4,762 s on 16 vCPUs (Intel Xeon)."]}